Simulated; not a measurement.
{"formula": "Sm2Tl", "space_group": "Pmmn", "property": "magnetic moments under pressure", "method": {"name": "r²SCAN, from cells of slightly less and more volume with the shape and atoms relaxed, at 0 K", "program": "our DFT code", "known_error": "In our tests of r²SCAN on three strongly magnetic metals, the net moment's fall with pressure was within 12% of the measured one in two of them, but three times too small in YFe₂, and in 29 crystals whose d ln m/d ln V was 1 or more, another meta-GGA found no magnetic order in half, and typically differed by a factor of two in the rest; none of those tests used our PAW files with 4f in the core."}, "notes": ["The values leave out spin–orbit coupling.", "The remaining notes are on the crystal's structure and ground state.", "Sm is calculated as trivalent, with its 4f electrons held in the core, so their moment and levels are left out. Its PAW file is pslibrary's, regenerated with an added f projector that was set by agreement with VASP.", "The ground state's values with spin–orbit coupling are our DFT code's without it, plus the changes that VASP finds in r²SCAN, since our DFT code can't add it with our PAW files that hold 4f electrons in the core.", "r²SCAN can give a metal moments that are too large, or that the real one lacks, and can choose the wrong order."], "caution": "The crystal's structure or ground state is in some doubt; see the notes after the results.", "values": {"log_moment_slope_with_log_volume": 0.23, "hydrostatic_bulk_modulus_GPa": 52.7}, "structure": {"origin_choice": 2, "cell": {"a": 5.53, "b": 6.84, "c": 9.436}, "sites": [["Sm", "2a", 0.25, 0.25, 0.0755], ["Sm", "2b", 0.25, 0.75, 0.4047], ["Sm", "4e", 0.25, 0.5156, 0.7395], ["Tl", "2a", 0.25, 0.25, 0.416], ["Tl", "2b", 0.25, 0.75, 0.0762]], "relaxed_in": "r²SCAN", "starting_structure": "a measured one from the Crystallography Open Database"}, "ground_state": {"method": "r²SCAN", "program": "our DFT code", "energy_above_hull_meV_per_atom": 3, "magnetic_order_without_4f_moments": "ferromagnetic", "kind_of_order_is_decided_in_this_method": false}, "notes_on_the_results": {"notes": ["With 2% less and more volume (steps of 0.02 in ln V), and the shape and atoms relaxed, in the same magnetic order, the pressure changes by +1.10 and −1.01 GPa, which is a bulk modulus of 52.7 GPa. Each 1% of volume changes a by 0.34%, b by 0.41% and c by 0.25%.", "The integral of the spin density's size, which is 0.37 μB per atom, changes by −0.47% when squeezed and by +0.47% when stretched, so d ln m/d ln V is 0.23. The net moment changes by +0.001 and −0.001 μB per formula unit.", "The remaining notes are on the crystal's structure and ground state.", "The crystal's relaxation began in space group P6_3/mmc with 6 atoms in the primitive cell, and didn't keep that symmetry.", "The magnetic order is undecided, since the lowest states are too close to rank with confidence."]}, "run_times": {"this_property": ["Our DFT code, r²SCAN relaxation in a fixed cell, 8 runs (24 atoms, 140 k-points, spin-polarised): from 45 s (1 step) to 4.5 min (5 steps) on 16 vCPUs (AMD EPYC), summing to 18 min."]}}